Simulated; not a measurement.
{"formula": "Cd2Sn2As3P", "space_group": "C2", "property": "phonon spectrum", "method": {"name": "harmonic phonons by finite displacements in r²SCAN+rVV10", "program": "The DFT code for the forces and phonopy 4.13 for the dynamical matrices, with our own scripts for the force constants, their interpolation and the sums", "known_error": "In our tests of r²SCAN on insulators without moments, the highest optical frequency at Γ, without any longitudinal shift, was typically 1.3% from the measured one (91 crystals) and the entropy at 298 K 1.2% (62), with nine in ten within about 6 and 4%, but one soft polar mode was 30% too low. Those tests had phonopy's usual interpolation, and not this one, which hasn't been tested against measurement. It's least sure for the softest sound waves, which it can make too stiff or too soft, and so for the displacements, above all in layers, chains or molecules."}, "notes": ["The force constants are from frozen waves at 6 distinct wavevectors, on a superlattice that is at least 12 Å across.", "The band gap in r²SCAN+rVV10 is too small for Born charges, so the LO–TO splitting is left out near Γ, and the top of each band of modes may be too low. So may the highest frequency, and any gap between the bands may be too wide or not be real.", "The sums over the modes are given whether or not the crystal survives to each temperature, and leave out anharmonicity and thermal expansion.", "An instability between the calculated wavevectors could be missed, as could a weak one to a uniform strain.", "The Debye temperature is that of a Debye spectrum with the same mean frequency, and can lie far from the usual one, which rests on the sound waves.", "Wavevectors q are in the reciprocal axes of the conventional cell.", "The values leave out spin–orbit coupling."], "caution": "Some of these results are doubtful; see the notes after them.", "values": {"has_imaginary_modes": false, "highest_frequency_cm-1": 333, "optical_frequencies_at_gamma_cm-1": [45, 46, 64, 68, 78, 82, 137, 141, 165, 185, 193, 194, 195, 205, 221, 222, 230, 230, 282, 310, 325], "frequencies_at_zone_boundary_cm-1": {"q = (1/2, 1/2, 1/2)": [38, 40, 42, 43, 48, 51, 72, 74, 122, 123, 145, 148, 186, 192, 194, 206, 209, 223, 225, 228, 230, 284, 310, 326], "q = (1, 0, 0)": [39, 42, 47, 49, 53, 53, 54, 58, 103, 107, 151, 156, 192, 193, 199, 203, 211, 226, 227, 229, 231, 284, 310, 330], "q = (1, 0, 1/2)": [42, 47, 50, 59, 61, 66, 76, 78, 107, 110, 136, 139, 181, 186, 197, 201, 210, 221, 226, 232, 233, 284, 313, 333], "q = (1/2, 1/2, 0)": [45, 46, 54, 55, 59, 67, 75, 79, 107, 109, 135, 139, 183, 190, 195, 203, 207, 224, 224, 231, 234, 285, 315, 328], "q = (0, 0, 1/2)": [45, 46, 50, 57, 62, 64, 78, 80, 105, 108, 135, 140, 182, 190, 197, 204, 206, 223, 227, 228, 235, 287, 312, 329]}, "dispersion_cm-1": {"(ζ, 0, 0)": {"ζ = 0": [0, 0, 0, 45, 46, 63, 68, 78, 82, 137, 141, 165, 185, 193, 194, 195, 205, 221, 222, 230, 230, 282, 310, 325], "ζ = 1/4*": [15, 16, 28, 45, 46, 62, 66, 74, 78, 140, 144, 159, 186, 193, 195, 196, 208, 221, 223, 229, 230, 282, 310, 326], "ζ = 1/2*": [29, 29, 45, 45, 53, 60, 61, 66, 70, 144, 146, 151, 189, 194, 195, 199, 211, 223, 224, 229, 230, 283, 310, 327], "ζ = 3/4*": [38, 40, 45, 46, 53, 56, 59, 61, 82, 126, 150, 155, 191, 193, 198, 201, 212, 225, 227, 229, 230, 284, 310, 329], "ζ = 1": [39, 42, 47, 49, 53, 53, 54, 58, 103, 107, 151, 156, 192, 193, 199, 203, 211, 226, 227, 229, 231, 284, 310, 330]}, "(0, ζ, 0)": {"ζ = 0": [0, 0, 0, 45, 46, 63, 68, 78, 82, 137, 141, 165, 185, 193, 194, 195, 205, 221, 222, 230, 230, 282, 310, 325], "ζ = 1/4*": [29, 31, 48, 50, 52, 61, 70, 78, 81, 134, 137, 156, 184, 193, 195, 198, 203, 222, 223, 231, 232, 283, 312, 326], "ζ = 1/2*": [44, 48, 48, 52, 62, 71, 75, 75, 101, 122, 126, 143, 182, 193, 194, 205, 206, 223, 223, 232, 234, 285, 315, 328], "ζ = 3/4*": [43, 48, 50, 52, 57, 60, 62, 65, 109, 111, 139, 148, 187, 193, 198, 204, 212, 223, 226, 231, 232, 285, 313, 329], "ζ = 1": [39, 42, 47, 49, 53, 53, 54, 58, 103, 107, 151, 156, 192, 193, 199, 203, 211, 226, 227, 229, 231, 284, 310, 330]}, "(0, 0, ζ)": {"ζ = 0": [0, 0, 0, 45, 46, 63, 68, 78, 82, 137, 141, 165, 185, 193, 194, 195, 205, 221, 222, 230, 230, 282, 310, 325], "ζ = 1/8*": [16, 18, 30, 46, 48, 62, 67, 77, 81, 137, 140, 161, 185, 192, 194, 198, 205, 221, 223, 229, 231, 282, 310, 326], "ζ = 1/4*": [29, 34, 48, 50, 59, 60, 67, 75, 82, 134, 138, 152, 184, 191, 196, 202, 205, 222, 224, 228, 233, 284, 311, 327], "ζ = 3/8*": [39, 45, 48, 54, 61, 66, 76, 81, 85, 123, 136, 144, 183, 190, 197, 204, 205, 223, 226, 228, 234, 286, 312, 328], "ζ = 1/2": [45, 46, 50, 57, 62, 64, 78, 80, 105, 108, 135, 140, 182, 190, 197, 204, 206, 223, 227, 228, 235, 287, 312, 329]}}, "density_of_states": {"bin_width_cm-1": 20, "percent_of_modes": [0, 3, 19, 12, 2, 2, 7, 5, 0, 13, 8, 17, 0, 0, 4, 4, 4]}, "mean_frequency_cm-1": 157, "mean_frequency_by_element_cm-1": {"Cd": 99, "Sn": 134, "As": 170, "P": 280}, "debye_temperature_of_the_mean_frequency_K": 301, "widest_gap_cm-1": 47, "branch_groups": [{"branches": 12, "range_cm-1": [0, 165], "kinetic_energy_percent": {"Cd": 41, "Sn": 34, "As": 22}}, {"branches": 5, "range_cm-1": [180, 213], "kinetic_energy_percent": {"As": 77, "Cd": 17}}, {"branches": 4, "range_cm-1": [221, 235], "kinetic_energy_percent": {"As": 64, "Sn": 35}}, {"branches": 1, "range_cm-1": [282, 287], "kinetic_energy_percent": {"P": 87, "Cd": 10}}, {"branches": 1, "range_cm-1": [310, 315], "kinetic_energy_percent": {"P": 86}}, {"branches": 1, "range_cm-1": [325, 333], "kinetic_energy_percent": {"P": 87, "Sn": 13}}], "zero_point_energy_meV_per_atom": 29.2, "vibrational_free_energy_meV_per_atom": {"50 K": 28, "100 K": 22, "200 K": -1, "298 K": -35, "600 K": -182, "1000 K": -437}, "vibrational_entropy_J_per_K_mol_atoms": {"50 K": 6.4, "100 K": 15.2, "200 K": 28.7, "298 K": 37.8, "600 K": 54.7, "1000 K": 67.3}, "isochoric_heat_capacity_J_per_K_mol_atoms": {"50 K": 9.2, "100 K": 16.4, "200 K": 21.9, "298 K": 23.5, "600 K": 24.6, "1000 K": 24.8}, "isochoric_specific_heat_at_298_K_J_per_g_K": 0.262, "mean_on_site_force_constant_N_per_m": {"Cd": 90, "Sn": 168, "As": 147, "P": 154}, "rms_displacement_along_one_axis_at_298_K_Å": {"Cd": 0.131, "Sn": 0.103, "As": 0.107, "P": 0.105}, "rms_displacement_along_one_axis_at_0_K_Å": {"Cd": 0.046, "Sn": 0.039, "As": 0.043, "P": 0.051}, "rms_displacement_by_axis_at_298_K_Å": {"Cd": {"a": 0.134, "b": 0.129, "c": 0.131}, "Sn": {"a": 0.101, "b": 0.104, "c": 0.105}, "As": {"a": 0.111, "b": 0.106, "c": 0.106}, "P": {"a": 0.101, "b": 0.104, "c": 0.105}}}, "structure": {"cell": {"a": 13.291, "b": 6.078, "c": 6.041, "beta": 116.77}, "sites": [["Cd", "4c", 0.1203, 0, 0.8598], ["Sn", "4c", 0.1243, 0.4888, 0.3771], ["As", "2a", 0, 0.7384, 0], ["As", "4c", 0.2503, 0.7401, 0.7495], ["P", "2b", 0, 0.2547, 0.5]], "relaxed_in": "r²SCAN+rVV10", "starting_structure": "a calculated one from the Open Quantum Materials Database"}, "ground_state": {"method": "r²SCAN+rVV10", "program": "dft", "energy_above_hull_meV_per_atom": 2, "magnetic_order": "none"}, "notes_on_the_results": {"notes": ["For the interpolation, each force constant is shared among its pair's periodic images, with weights that fall as the seventh power of their distance, and the shares are then adjusted to meet Born and Huang's conditions of rotational invariance and zero stress. That leaves the modes at the superlattice's own wavevectors as they were calculated.", "With so small a gap the electrons are smeared by 0.15 eV, as a metal's are, which can put some of them across it.", "The zone's boundary is listed only where a wave doubles the cell. The softest mode there has 57% of its kinetic energy on Cd, 30% on As and 13% on Sn. Cd moves furthest.", "The dispersion's lines are in the reciprocal axes of the conventional cell, and run from Γ up to the wave that doubles the primitive cell. A point with * is interpolated, which is least sure for the lowest branches, and can make a real mode imaginary, or an imaginary one real. Without the LO–TO splitting, its longitudinal modes may be too low at ζ = 0, and any interpolated point is less sure.", "The remaining notes are on the crystal's structure and ground state.", "In r²SCAN+rVV10, a gap as narrow as this crystal's is often half the real one, or less."]}, "run_times": {"this_property": ["r²SCAN+rVV10 single point, 114 runs: from 22 s (8 atoms, 480 k-points) to 79 s (16 atoms, 240 k-points) on 16 vCPUs (AMD EPYC), summing to 1.7 h.", "phonopy, phonon spectrum and thermal properties from given force constants (8 atoms): 2 s on 4 vCPUs (AMD EPYC).", "phonopy, phonon spectrum and thermal properties from given force constants (8 atoms): 1 s on 1 vCPU (Intel Xeon).", "phonopy, phonon density of states from given force constants (8 atoms): 1 s on 1 vCPU (Intel Xeon).", "phonopy, phonon dispersion from given force constants (8 atoms): 1 s on 1 vCPU (Intel Xeon).", "Together these used 27 vCPU-hours."]}}